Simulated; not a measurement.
{"formula": "La2AlVO6", "space_group": "P2_1/c", "property": "band gap", "method": {"name": "HSE06, without phonons or spin–orbit coupling", "program": "dft", "known_error": "In our tests on seven magnetic oxides of Ti or V, HSE06's gap was 0.9 to 2.2 eV wider than the measured one."}, "notes": ["Excitations within a partly filled d shell can absorb light far below this gap.", "Coordinates of k are in the reciprocal axes of the conventional cell.", "The remaining notes are on the crystal's structure and ground state.", "r²SCAN+U can choose the wrong magnetic order, or give one to a crystal that really has none."], "values": {"band_gap_eV": 2.77, "gap_type": "direct", "valence_top_at": "zone-boundary point k = (0, 0, 0.5)", "conduction_bottom_at": "zone-boundary point k = (0, 0, 0.5)", "least_direct_gap_eV": 2.77, "sizes_of_the_largest_moments_within_atomic_spheres_μB": {"V": 1.5}}, "structure": {"cell": {"a": 5.454, "b": 5.414, "c": 9.53, "beta": 124.85}, "sites": [["La", "4e", 0.2469, 0.0123, 0.7497], ["Al", "2a", 0, 0, 0], ["V", "2d", 0.5, 0, 0.5], ["O", "4e", 0.1974, 0.2394, 0.4672], ["O", "4e", 0.2266, 0.7302, 0.4669], ["O", "4e", 0.3028, 0.0043, 0.2398]], "relaxed_in": "r²SCAN+U (U = 1 eV on V)", "starting_structure": "a calculated one from the Alexandria database"}, "ground_state": {"method": "r²SCAN+U", "program": "dft", "energy_above_hull_meV_per_atom": 9, "band_gap_eV": 1.29, "magnetic_order": "antiferromagnetic"}, "notes_on_the_results": {"notes": ["The conduction bands are as low at Γ, to within 0.01 eV."]}, "run_times": {"this_property": ["HSE06 single point with band energies (20 atoms, 32 k-points, bands at 1 k-point, spin-polarised): 92 s on 16 vCPUs (AMD EPYC)."]}}